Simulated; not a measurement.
{"formula": "Zr2TaGa2", "space_group": "P4/mbm", "property": "Bader charges", "method": {"name": "r²SCAN, with Bader's analysis of the density", "program": "our DFT code", "known_error": "In our tests on over 100 crystals, our DFT code's and VASP's mean charges of an element differed by 0.01 e in the median, and by about 0.3 e at most, in perchlorates, where our DFT code's match a calculation with all the electrons."}, "notes": ["A Bader charge is not an oxidation state: in a salt it's usually smaller, and in an alloy it also counts how the atoms share the space.", "Our own script averages the atoms' charges, and gives any maximum of the density on a bond between two like atoms of a non-metal or metalloid to those atoms.", "Electrons between the atoms, as in an electride, count as an atom's unless the density has a maximum there.", "The values leave out spin–orbit coupling.", "The remaining notes are on the crystal's structure and ground state.", "The magnetic orders were compared without spin–orbit coupling, which is strong on Ta, and can change which is lowest."], "caution": "The crystal's structure or ground state is in some doubt; see the notes after the results.", "structure": {"cell": {"a": 7.111, "c": 3.696}, "sites": [["Zr", "4g", 0.1772, 0.6772, 0], ["Ta", "2b", 0, 0, 0.5], ["Ga", "4h", 0.3747, 0.8747, 0.5]], "relaxed_in": "r²SCAN", "starting_structure": "a calculated one from the Alexandria database"}, "values": {"mean_charges_e": {"Zr": 1.35, "Ta": 0.02, "Ga": -1.36}, "mean_basin_volumes_Å3": {"Zr": 15.2, "Ta": 22.5, "Ga": 20.2}}, "ground_state": {"method": "r²SCAN", "program": "our DFT code", "energy_above_hull_meV_per_atom": 55, "magnetic_order": "antiferromagnetic"}, "notes_on_the_results": {"notes": ["The remaining notes are on the crystal's structure and ground state.", "DFT often gives a metal weak moments that the real one lacks, so this one's may not be real."]}, "run_times": {"this_property": ["Our DFT code, r²SCAN single point with Bader charges (20 atoms, 250 k-points, spin-polarised): 57 s on 16 vCPUs (AMD EPYC)."]}}